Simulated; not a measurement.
{"formula": "Co7Al12", "space_group": "P-1", "property": "altermagnetism and spin splitting", "method": {"name": "r²SCAN", "program": "dft", "known_error": "Its classing of a given order agreed with a second analysis for all 137 antiferromagnets in our tests, so it is as sure as the calculated order and structure."}, "notes": ["The remaining notes are on the crystal's structure and ground state.", "r²SCAN puts the magnetic metals Cr, Fe and Co too low in energy beside many of their compounds, so one that has been made can seem unstable, most of all where that element is among its competing phases.", "r²SCAN can give a metal moments that are too large, or that the real one lacks, and can choose the wrong order."], "caution": "The crystal's structure or ground state is in some doubt; see the notes after the results.", "values": {"is_altermagnet": false, "largest_spin_moment_within_a_sphere_μB": 1.11}, "structure": {"cell": {"a": 4.68, "b": 6.308, "c": 8.667, "alpha": 88.38, "beta": 73.99, "gamma": 83.53}, "sites": [["Co", "1a", 0, 0, 0], ["Co", "2i", 0.1139, 0.3584, 0.1125], ["Co", "2i", 0.2443, 0.5197, 0.5818], ["Co", "2i", 0.4346, 0.8566, 0.4038], ["Al", "2i", 0.1195, 0.1874, 0.4913], ["Al", "2i", 0.1857, 0.2932, 0.8235], ["Al", "2i", 0.256, 0.8589, 0.7015], ["Al", "2i", 0.2889, 0.5405, 0.3023], ["Al", "2i", 0.338, 0.0031, 0.1653], ["Al", "2i", 0.3397, 0.6659, 0.97]], "relaxed_in": "r²SCAN", "starting_structure": "a guess, made by putting other elements into another crystal's structure, and relaxing or resizing it with learned potentials"}, "ground_state": {"method": "r²SCAN", "program": "dft", "energy_above_hull_meV_per_atom": 66, "magnetic_order": "antiferromagnetic", "kind_of_order_is_decided_in_this_method": false}, "notes_on_the_results": {"notes": ["In the calculated order, spins are parallel out to 4.68 Å, and opposed in all of the Co3–Co3 pairs at 6.31 Å and in all at 6.49 Å. An element's sites are numbered as they come in the structure. The real crystal's pattern can be another.", "It isn't an altermagnet, since a translation takes one spin's atoms to the other's, which makes the two spins' bands the same at every k-point. None of the orders that were searched is one.", "The remaining notes are on the crystal's structure and ground state.", "The magnetic order is undecided, since the lowest states are too close to rank with confidence."]}}